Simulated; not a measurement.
{"formula": "MnCo2ZnN", "space_group": "P4/mmm", "property": "electric field gradients and quadrupole couplings", "method": {"name": "r²SCAN", "program": "dft", "known_error": "In our tests on 74 crystals, none a known magnet or with a U, 83 quadrupole couplings lay typically 10% from the measured ones, but small ones can be far off, and in four salts with nearly degenerate d orbitals Fe's Mössbauer splittings were mostly 1.6 to 3 times too large."}, "notes": ["The gradients are for atoms at rest. Vzz is the tensor's principal value of largest size. A coupling is the size of eQVzz/h, for the isotope's tabulated quadrupole moment Q (Stone, IAEA, INDC(NDS)-0833, 2021).", "The gradients are those of the magnetic state, whose order, uneven filling of the orbitals or slight distortion can give a site a gradient or an asymmetry that the structure's symmetry forbids. Where it makes a site's atoms differ, the largest is given. An NQR line leaves out the hyperfine field of that order, which would split it.", "The remaining notes are on the crystal's structure and ground state.", "r²SCAN can give a metal moments that are too large, or that the real one lacks, and can choose the wrong order.", "r²SCAN puts the magnetic metals Cr, Fe and Co too low in energy beside many of their compounds, so this crystal's energy above the hull may be too high."], "caution": "Some of these results are doubtful; see the notes after them.", "values": {"sites": {"Mn": {"Vzz_1e21_V_per_m2": -8.17, "asymmetry": 0.0, "isotope": "55Mn", "quadrupole_coupling_size_MHz": 65.2, "highest_NQR_line_MHz": 19.6}, "Co": {"Vzz_1e21_V_per_m2": 4.17, "asymmetry": 0.36, "Vzz_axis": "at right angles to c", "isotope": "59Co", "quadrupole_coupling_size_MHz": 42.4, "highest_NQR_line_MHz": 8.96}, "Zn": {"Vzz_1e21_V_per_m2": 0.25, "asymmetry": 0.0, "isotope": "67Zn", "quadrupole_coupling_size_MHz": 0.737, "highest_NQR_line_MHz": 0.221}, "N": {"Vzz_1e21_V_per_m2": -1.27, "asymmetry": 0.0, "isotope": "14N", "quadrupole_coupling_size_MHz": 0.629, "highest_NQR_line_MHz": 0.472}}}, "structure": {"cell": {"a": 3.755, "c": 3.867}, "sites": [["Mn", "1a", 0, 0, 0], ["Co", "2e", 0, 0.5, 0.5], ["Zn", "1c", 0.5, 0.5, 0], ["N", "1b", 0, 0, 0.5]], "relaxed_in": "r²SCAN", "starting_structure": "a calculated one from the Open Quantum Materials Database"}, "ground_state": {"method": "r²SCAN", "program": "dft", "energy_above_hull_meV_per_atom": 87, "magnetic_order": "ferromagnetic"}, "notes_on_the_results": {"notes": ["By Löwdin's projections, Co's d orbitals hold 7.85 electrons, and dxy + dx²−y² − (dxz + dyz)/2 − dz² is −0.06, with z along the axis of Vzz. These counts move charge from anions to cations, so they compare only between sites with like neighbours, and to about 0.03 electron. A positive imbalance makes Vzz more positive, but uneven p orbitals, which aren't counted, often outweigh it.", "At Mn, Zn and N, a coarser mesh of k-points may change the gradient by up to a quarter, or by 0.04 × 10²¹ V/m² where it is small."]}, "run_times": {"this_property": ["r²SCAN single point with electric field gradients (5 atoms, 7,168 k-points, spin-polarised): 50 s on 16 vCPUs (AMD EPYC).", "r²SCAN single point with electric field gradients (5 atoms, 3,380 k-points, spin-polarised): 86 s on 4 vCPUs (AMD EPYC).", "r²SCAN single point (5 atoms, 1,600 k-points, spin-polarised): 49 s on 4 vCPUs (AMD EPYC).", "Together these used 22 vCPU-minutes."]}}